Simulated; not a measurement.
{"formula": "Ca2Pd4Sn3Sb", "space_group": "P-4m2", "property": "Mössbauer parameters", "of": {"nucleus": "119Sn"}, "method": {"name": "r²SCAN", "program": "dft", "known_error": "In our tests its isomer shifts missed 27 measured ones by 0.12 mm/s on average, and its splittings were typically a quarter off, and too large for tin(II)."}, "notes": ["The parameters are for atoms at rest. Velocities are for the γ ray of 23.87 keV. The splitting has the sign of eQVzz, for the excited level's tabulated quadrupole moment Q of −132 mb (Stone, IAEA, INDC(NDS)-0833, 2021). A site's number counts its element's sites in the structure's order.", "The isomer shift is against CaSnO₃ or SnO₂, from the density at the nucleus by a straight line that is fitted to the measured shifts of 27 sites. How well it ranks similar crystals hasn't been tested.", "Spin–orbit coupling is left out, which can move the gradients at and beside Sn and Sb. In our tests it moved some heavy elements' by next to nothing, and Bi's in Bi₂Se₃ by over half."], "values": {"sites": {"Sn1": {"isomer_shift_mm_per_s": 2.04, "quadrupole_splitting_mm_per_s": 1.42, "Vzz_1e21_V_per_m2": -17.1, "asymmetry": 0, "Vzz_axis": "along c"}, "Sn2": {"isomer_shift_mm_per_s": 1.77, "quadrupole_splitting_mm_per_s": 0.12, "Vzz_1e21_V_per_m2": -1.4, "asymmetry": 0.41, "Vzz_axis": "along c (towards a neighbouring Pd)"}}, "mean_isomer_shift_mm_per_s": 1.86}, "structure": {"cell": {"a": 4.581, "c": 10.731}, "sites": [["Ca", "2g", 0, 0.5, 0.2427], ["Pd", "1a", 0, 0, 0], ["Pd", "1b", 0.5, 0.5, 0], ["Pd", "2g", 0, 0.5, 0.6334], ["Sn", "1c", 0.5, 0.5, 0.5], ["Sn", "2g", 0, 0.5, 0.8764], ["Sb", "1d", 0, 0, 0.5]], "relaxed_in": "r²SCAN", "starting_structure": "a calculated one from the Alexandria database"}, "ground_state": {"method": "r²SCAN", "program": "dft", "energy_above_hull_meV_per_atom": 65, "magnetic_order": "none"}, "notes_on_the_results": {"notes": ["At Sn2, a coarser mesh of k-points changes the quadrupole splitting by 0.01 mm/s.", "By Löwdin's projections, Sn1's valence shell holds 1.50 s and 2.77 p electrons, of which the p orbital along the axis of Vzz holds 1.12 electrons, and the two across it 0.82 each on average; Sn2's valence shell holds 1.42 s and 2.95 p electrons, of which the p orbital along the axis of Vzz holds 0.97 electrons, and the two across it 0.99 each on average. These counts move charge from anions to cations, so they compare only between sites with like neighbours, and to about 0.03 electron. In our tests such counts followed large changes of a gradient, but not always those of about 10%. In a few test crystals an s electron was worth about +3.6 mm/s of shift, and a p electron −0.4."]}, "run_times": {"this_property": ["r²SCAN single point with electric field gradients (10 atoms, 1,690 k-points): 28 s on 16 vCPUs (Intel Xeon).", "r²SCAN single point with electric field gradients (10 atoms, 784 k-points): 73 s on 4 vCPUs (Intel Xeon).", "r²SCAN single point (10 atoms, 384 k-points): 59 s on 4 vCPUs (Intel Xeon).", "Together these used 16 vCPU-minutes."]}}